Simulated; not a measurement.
{"material": "ZrN on diamond(001)", "family": "contacts to diamond", "design": {"semiconductor": "diamond", "face": "(001)", "contact": "ZrN", "termination": null}, "name": "ZrN on diamond(001)", "semiconductor": "diamond", "semiconductor_face": "(001)", "contact": "ZrN", "contact_structure": "rock salt", "contact_space_group": "Fm-3m", "spin": "none, so any magnetic order is left out", "terminating_element": null, "segregated_element": null, "method": "Periodic cells of alternating semiconductor and contact, each with two interfaces and its own orientation of the contact, which takes the strain. The learned potential PET-MAD chose each cell's endings and arrangement. Our DFT code then relaxed all but the semiconductor's middle in r²SCAN (PAW, 480 eV). A barrier joins r²SCAN's Fermi level to the bulk's HSE06 band edges through the electrostatic potential in that middle, with spin–orbit coupling in the valence edge. It and the interface energy are means of the cell's two interfaces. The interface energy is against the bulk semiconductor and the strained contact, whose strain energy is the learned potential's, at the chemical potentials given, which are in the middle of any range that is left free, and against the pure element for any added atoms. That with no reservoir has each cell at the potentials that favour it least, of those that the two crystals allow. A relaxation has settled once its forces are under 0.12 eV/Å and the next step promises under 0.03 eV, or once they are under 0.35 eV/Å and two steps have gained under 0.03 eV.", "check_against_measurements": {"summary": "This method failed its comparison with measurements on such contacts. Against published hole barriers of 38 contacts on bare or terminated diamond, it was 0.62 eV off (root mean square), and 0.31 eV too high on average. The difference between two contacts or terminations was 0.66 eV off, which ties with the 0.67 eV of predicting none. Compounds and interface energies are unchecked. That comparison came before terminated faces were made to keep their order, and a rerun of most of those cases was no better. The calculated gap is 5.30 eV, against a measured 5.47 (as quoted by Baumann and Nemanich, Journal of Applied Physics 83, 2072, 1998). So these values are this method's, and aren't known to be a real contact's.", "properties": {}}, "notes": ["with one cell, the barrier is that of the arrangement found, and another search could give a different one", "every interface is clean and at 0 K; the search lets the outer 3 to 4 Å of each crystal mix, which for a reactive metal can take up most or all of the contact, as that may be only 11 Å thick", "the search is short and can miss the lowest arrangement, and the barriers have no image lowering or band bending", "the k-mesh is shifted to leave out the zone's centre, so states at a band's very edge aren't sampled; a negative barrier means that the Fermi level lies in the band, and its size is rough", "VASP supplied the band edges' small steps from the k-mesh to the true extrema, and the spin–orbit shift"], "electron_barrier_eV": 4.57, "hole_barrier_eV": 0.73, "hse06_band_gap_eV": 5.3, "interface_energy_J_per_m2": 4.05, "interface_energy_with_no_reservoir_J_per_m2": 4.05, "values_are": "means over the cells", "cells_without_a_result": 0, "barrier_standard_error_eV": 0.14, "barrier_standard_error_is": "from the 0.14 eV by which such a contact's cells usually scatter", "chemical_potentials_against_the_elements_eV": {"C": 0.0, "Zr": -1.94, "N": -1.94}, "cells": [{"contact_face": "(100)", "contact_strains_percent": [-1.8, -1.8], "area_angstrom2": 50.7, "formula": "C176N30Zr30", "electron_barrier_eV": 4.57, "hole_barrier_eV": 0.73, "interface_energy_J_per_m2": 4.05, "k_mesh": [4, 4, 1], "largest_force_eV_per_angstrom": 0.281, "relaxation_settled": true, "thickest_mixed_layer_angstrom": 0.0, "contact_atoms": 60, "contact_atoms_over_3.6_angstrom_from_the_semiconductors": 40, "structure_from_the_learned_potential": {"lattice_angstrom": [[5.035, 5.035, 0.0], [-5.035, 5.035, 0.0], [-2.527, 1.252, 35.119]], "species": ["N", "N", "N", "N", "N", "Zr", "Zr", "Zr", "Zr", "Zr", "N", "N", "N", "N", "N", "Zr", "Zr", "Zr", "Zr", "Zr", "C", "C", "C", "C", "C", "C", "C", "C", "C", "C", "C", "C", "C", "C", "C", "C", "C", "C", "C", "C", "C", "C", "C", "C", "C", "C", "C", "C", "C", "C", "C", "C", "C", "C", "C", "C", "C", "C", "C", "C", "C", "C", "C", "C", "C", "C", "C", "C", "C", "C", "C", "C", "C", "C", "C", "C", "C", "C", "C", "C", "C", "C", "C", "C", "C", "C", "C", "C", "C", "C", "C", "C", "C", "C", "C", "C", "C", "C", "C", "C", "C", "C", "C", "C", "C", "C", "C", "C", "C", "C", "C", "C", "C", "C", "C", "C", "C", "C", "C", "C", "C", "C", "C", "C", "C", "C", "C", "C", "C", "C", "C", "C", "C", "C", "C", "C", "C", "C", "C", "C", "C", "C", "C", "C", "C", "C", "C", "C", "C", "C", "C", "C", "C", "C", "C", "C", "C", "C", "C", "C", "C", "C", "C", "C", "C", "C", "C", "C", "C", "C", "C", "C", "C", "C", "C", "C", "C", "C", "C", "C", "C", "C", "C", "C", "C", "C", "C", "C", "C", "C", "C", "C", "C", "C", "C", "C", "Zr", "Zr", "Zr", "Zr", "Zr", "N", "N", "N", "N", "N", "Zr", "Zr", "Zr", "Zr", "Zr", "N", "N", "N", "N", "N", "N", "N", "N", "N", "N", "Zr", "Zr", "Zr", "Zr", "Zr", "N", "N", "N", "N", "N", "Zr", "Zr", "Zr", "Zr", "Zr"], "cartesian_positions_angstrom": [[-2.036, 6.556, -13.626], [-0.021, 2.526, -13.608], [4.008, 4.542, -13.613], [0.987, 5.542, -13.613], [-3.043, 3.528, -13.608], [-4.049, 5.551, -13.586], [-1.03, 4.537, -13.584], [3.0, 6.555, -13.564], [-0.024, 7.559, -13.563], [1.993, 3.529, -13.56], [-4.028, 5.484, -11.444], [-1.056, 4.605, -11.441], [-0.021, 7.56, -11.438], [2.086, 3.518, -11.398], [2.916, 6.564, -11.398], [-3.032, 3.507, -10.93], [0.932, 5.501, -10.887], [4.064, 4.593, -10.885], [-2.05, 6.577, -10.888], [-0.014, 2.525, -10.741], [0.839, 8.832, -8.881], [-0.843, 6.272, -8.878], [-0.706, 1.254, -8.84], [-0.824, 8.8, -8.833], [0.704, 3.784, -8.834], [0.822, 6.31, -8.832], [0.876, 1.323, -8.777], [-0.865, 3.717, -8.77], [-3.85, 5.049, -8.044], [3.89, 5.028, -8.041], [1.161, 7.56, -8.038], [1.147, 5.046, -8.041], [-1.192, 5.023, -8.04], [-1.155, 7.548, -8.036], [-1.168, 2.489, -7.987], [1.169, 2.548, -7.986], [-2.52, 5.04, -7.216], [2.517, 5.026, -7.225], [2.522, 2.529, -7.213], [2.52, 7.539, -7.204], [0.003, 7.556, -7.031], [-5.021, 5.036, -7.03], [-0.013, 5.039, -7.03], [0.001, 2.52, -6.991], [-2.52, 6.299, -6.283], [2.525, 3.771, -6.287], [-2.513, 3.78, -6.284], [2.513, 6.285, -6.292], [-0.004, 6.296, -6.179], [0.008, 8.814, -6.182], [-0.005, 3.782, -6.17], [0.005, 1.257, -6.172], [-3.758, 3.773, -5.341], [3.769, 3.781, -5.342], [3.763, 6.289, -5.338], [-3.763, 6.29, -5.333], [1.272, 3.783, -5.339], [1.274, 6.291, -5.344], [-1.274, 3.78, -5.335], [-1.273, 6.298, -5.34], [3.764, 5.035, -4.448], [-1.273, 2.519, -4.45], [1.272, 7.55, -4.452], [1.274, 2.518, -4.45], [-1.273, 7.555, -4.45], [-3.76, 5.031, -4.448], [1.273, 5.038, -4.449], [-1.278, 5.037, -4.449], [0.0, 0.0, -3.561], [0.0, 2.518, -3.561], [-2.518, 2.518, -3.561], [-2.518, 5.036, -3.561], [2.518, 2.518, -3.561], [2.518, 5.036, -3.561], [0.0, 5.036, -3.561], [0.0, 7.553, -3.561], [0.0, 1.259, -2.67], [0.0, 3.777, -2.67], [-2.518, 3.777, -2.67], [-2.518, 6.294, -2.67], [2.518, 3.777, -2.67], [2.518, 6.294, -2.67], [0.0, 6.294, -2.67], [0.0, 8.812, -2.67], [-3.777, 3.777, -1.78], [1.259, 1.259, -1.78], [-1.259, 1.259, -1.78], [-1.259, 3.777, -1.78], [-1.259, 6.294, -1.78], [3.777, 3.777, -1.78], [1.259, 3.777, -1.78], [1.259, 6.294, -1.78], [-3.777, 5.036, -0.89], [1.259, 2.518, -0.89], [-1.259, 2.518, -0.89], [-1.259, 5.036, -0.89], [-1.259, 7.553, -0.89], [3.777, 5.036, -0.89], [1.259, 5.036, -0.89], [1.259, 7.553, -0.89], [-2.518, 2.518, 0.0], [-2.518, 5.036, 0.0], [0.0, 0.0, 0.0], [0.0, 2.518, 0.0], [0.0, 5.036, 0.0], [0.0, 7.553, 0.0], [2.518, 2.518, 0.0], [2.518, 5.036, 0.0], [-2.518, 3.777, 0.89], [-2.518, 6.294, 0.89], [0.0, 1.259, 0.89], [0.0, 3.777, 0.89], [0.0, 6.294, 0.89], [0.0, 8.812, 0.89], [2.518, 3.777, 0.89], [2.518, 6.294, 0.89], [-1.259, 1.259, 1.78], [-1.259, 3.777, 1.78], [-3.777, 3.777, 1.78], [1.259, 1.259, 1.78], [1.259, 3.777, 1.78], [1.259, 6.294, 1.78], [-1.259, 6.294, 1.78], [3.777, 3.777, 1.78], [-1.259, 2.518, 2.67], [-1.259, 5.036, 2.67], [-3.777, 5.036, 2.67], [1.259, 2.518, 2.67], [1.259, 5.036, 2.67], [1.259, 7.553, 2.67], [-1.259, 7.553, 2.67], [3.777, 5.036, 2.67], [0.0, 0.0, 3.561], [0.0, 2.518, 3.561], [-2.518, 2.518, 3.561], [-2.518, 5.036, 3.561], [2.518, 2.518, 3.561], [2.518, 5.036, 3.561], [0.0, 5.036, 3.561], [0.0, 7.553, 3.561], [0.004, 6.294, 4.442], [0.002, 1.259, 4.444], [0.001, 8.814, 4.445], [-0.002, 3.776, 4.444], [-2.514, 6.293, 4.459], [2.515, 3.776, 4.46], [2.514, 6.294, 4.456], [-2.519, 3.777, 4.459], [1.238, 3.771, 5.341], [1.246, 1.259, 5.338], [-1.244, 3.773, 5.341], [1.241, 6.295, 5.341], [-1.236, 6.294, 5.338], [-1.243, 8.815, 5.336], [1.243, 8.815, 5.342], [-1.246, 1.257, 5.334], [1.243, 5.035, 6.223], [-1.244, 2.51, 6.228], [1.239, 2.51, 6.23], [1.243, 7.556, 6.231], [-3.792, 5.042, 6.232], [-1.246, 5.032, 6.226], [3.794, 5.038, 6.227], [-1.242, 7.554, 6.221], [2.515, 5.039, 7.056], [2.522, 2.511, 7.059], [2.515, 7.549, 7.067], [-2.515, 5.034, 7.07], [-0.009, 2.527, 7.182], [-0.004, 7.541, 7.172], [-5.029, 5.04, 7.183], [-0.001, 5.038, 7.169], [2.518, 3.775, 7.876], [2.507, 6.295, 7.918], [-2.521, 3.774, 7.916], [-2.506, 6.292, 7.92], [-0.001, 3.775, 8.1], [0.002, 8.816, 8.086], [0.001, 6.288, 8.109], [0.004, 1.268, 8.11], [1.349, 3.749, 8.877], [3.687, 3.807, 8.871], [-3.681, 3.772, 8.921], [1.328, 6.285, 8.93], [-1.364, 3.781, 8.926], [3.667, 6.302, 8.928], [-3.664, 6.286, 8.933], [-1.332, 6.305, 8.933], [1.652, 4.977, 9.659], [-1.64, 7.618, 9.67], [3.217, 5.042, 9.721], [-1.698, 2.528, 9.72], [-3.344, 5.02, 9.722], [1.81, 2.51, 9.73], [1.675, 7.535, 9.767], [-1.682, 5.054, 9.772], [2.493, 3.784, 11.63], [0.45, 7.834, 11.77], [-3.497, 5.848, 11.772], [-1.6, 1.724, 11.777], [-0.524, 4.762, 11.835], [0.386, 2.784, 12.287], [4.591, 4.773, 12.287], [-2.553, 3.779, 12.325], [1.448, 5.859, 12.33], [-1.524, 6.74, 12.333], [4.499, 4.782, 14.447], [-2.555, 3.776, 14.449], [0.471, 2.772, 14.453], [1.477, 5.791, 14.472], [-1.544, 6.805, 14.474], [-0.537, 4.782, 14.486], [-1.542, 1.76, 14.498], [-3.557, 5.795, 14.501], [2.485, 3.779, 14.496], [0.47, 7.809, 14.51], [-1.539, 6.796, 16.802], [-2.548, 3.776, 16.798], [1.48, 5.791, 16.8], [0.473, 2.768, 16.788], [4.503, 4.784, 16.789], [-1.542, 1.761, 16.882], [2.486, 3.778, 16.883], [-3.557, 5.793, 16.883], [0.472, 7.808, 16.888], [-0.535, 4.782, 16.884], [-3.555, 5.791, 19.207], [0.473, 7.803, 19.219], [-0.532, 4.783, 19.217], [-1.539, 1.76, 19.206], [2.488, 3.776, 19.209], [1.479, 5.792, 19.124], [0.472, 2.772, 19.118], [4.5, 4.781, 19.121], [-1.541, 6.796, 19.124], [-2.549, 3.777, 19.124]]}, "structure_relaxed_in_r2scan": {"lattice_angstrom": [[5.035, 5.035, 0.0], [-5.035, 5.035, 0.0], [-2.518, 1.256, 35.037]], "species": ["N", "N", "N", "N", "N", "Zr", "Zr", "Zr", "Zr", "Zr", "N", "N", "N", "N", "N", "Zr", "Zr", "Zr", "Zr", "Zr", "C", "C", "C", "C", "C", "C", "C", "C", "C", "C", "C", "C", "C", "C", "C", "C", "C", "C", "C", "C", "C", "C", "C", "C", "C", "C", "C", "C", "C", "C", "C", "C", "C", "C", "C", "C", "C", "C", "C", "C", "C", "C", "C", "C", "C", "C", "C", "C", "C", "C", "C", "C", "C", "C", "C", "C", "C", "C", "C", "C", "C", "C", "C", "C", "C", "C", "C", "C", "C", "C", "C", "C", "C", "C", "C", "C", "C", "C", "C", "C", "C", "C", "C", "C", "C", "C", "C", "C", "C", "C", "C", "C", "C", "C", "C", "C", "C", "C", "C", "C", "C", "C", "C", "C", "C", "C", "C", "C", "C", "C", "C", "C", "C", "C", "C", "C", "C", "C", "C", "C", "C", "C", "C", "C", "C", "C", "C", "C", "C", "C", "C", "C", "C", "C", "C", "C", "C", "C", "C", "C", "C", "C", "C", "C", "C", "C", "C", "C", "C", "C", "C", "C", "C", "C", "C", "C", "C", "C", "C", "C", "C", "C", "C", "C", "C", "C", "C", "C", "C", "C", "C", "C", "C", "C", "C", "C", "Zr", "Zr", "Zr", "Zr", "Zr", "N", "N", "N", "N", "N", "Zr", "Zr", "Zr", "Zr", "Zr", "N", "N", "N", "N", "N", "N", "N", "N", "N", "N", "Zr", "Zr", "Zr", "Zr", "Zr", "N", "N", "N", "N", "N", "Zr", "Zr", "Zr", "Zr", "Zr"], "cartesian_positions_angstrom": [[-2.016, 6.555, -13.608], [-0.001, 2.52, -13.553], [4.03, 4.537, -13.59], [1.004, 5.538, -13.59], [-3.021, 3.52, -13.609], [-4.023, 5.544, -13.49], [-1.014, 4.532, -13.49], [3.019, 6.548, -13.458], [-0.001, 7.555, -13.48], [2.015, 3.527, -13.458], [-3.979, 5.459, -11.403], [-1.058, 4.616, -11.403], [-0.001, 7.555, -11.388], [2.107, 3.535, -11.359], [2.927, 6.541, -11.358], [-2.972, 3.478, -10.804], [0.911, 5.488, -10.834], [4.124, 4.588, -10.833], [-2.064, 6.597, -10.808], [-0.0, 2.52, -10.714], [0.847, 8.834, -8.871], [-0.846, 6.276, -8.876], [-0.702, 1.252, -8.867], [-0.832, 8.789, -8.827], [0.699, 3.788, -8.868], [0.833, 6.318, -8.826], [0.904, 1.331, -8.807], [-0.906, 3.718, -8.811], [-3.84, 5.058, -8.044], [3.893, 5.025, -8.048], [1.167, 7.562, -8.03], [1.147, 5.047, -8.047], [-1.194, 5.024, -8.041], [-1.165, 7.545, -8.03], [-1.166, 2.489, -7.999], [1.168, 2.559, -7.994], [-2.518, 5.033, -7.22], [2.52, 5.038, -7.234], [2.52, 2.539, -7.209], [2.519, 7.54, -7.212], [0.001, 7.559, -7.033], [-5.014, 5.04, -7.036], [-0.017, 5.035, -7.036], [-0.0, 2.521, -7.008], [-2.517, 6.297, -6.294], [2.528, 3.787, -6.292], [-2.514, 3.775, -6.288], [2.514, 6.292, -6.294], [-0.002, 6.298, -6.186], [0.003, 8.816, -6.182], [-0.001, 3.783, -6.174], [0.009, 1.258, -6.174], [-3.76, 3.777, -5.34], [3.766, 3.783, -5.338], [3.765, 6.294, -5.343], [-3.754, 6.293, -5.34], [1.277, 3.783, -5.34], [1.272, 6.289, -5.345], [-1.273, 3.781, -5.338], [-1.274, 6.296, -5.344], [3.762, 5.041, -4.452], [-1.274, 2.52, -4.452], [1.272, 7.551, -4.454], [1.273, 2.519, -4.453], [-1.272, 7.554, -4.453], [-3.762, 5.038, -4.45], [1.273, 5.037, -4.451], [-1.273, 5.038, -4.45], [0.0, 0.0, -3.561], [0.0, 2.518, -3.561], [-2.518, 2.518, -3.561], [-2.518, 5.036, -3.561], [2.518, 2.518, -3.561], [2.518, 5.036, -3.561], [0.0, 5.036, -3.561], [0.0, 7.553, -3.561], [0.0, 1.259, -2.67], [0.0, 3.777, -2.67], [-2.518, 3.777, -2.67], [-2.518, 6.294, -2.67], [2.518, 3.777, -2.67], [2.518, 6.294, -2.67], [0.0, 6.294, -2.67], [0.0, 8.812, -2.67], [-3.777, 3.777, -1.78], [1.259, 1.259, -1.78], [-1.259, 1.259, -1.78], [-1.259, 3.777, -1.78], [-1.259, 6.294, -1.78], [3.777, 3.777, -1.78], [1.259, 3.777, -1.78], [1.259, 6.294, -1.78], [-3.777, 5.036, -0.89], [1.259, 2.518, -0.89], [-1.259, 2.518, -0.89], [-1.259, 5.036, -0.89], [-1.259, 7.553, -0.89], [3.777, 5.036, -0.89], [1.259, 5.036, -0.89], [1.259, 7.553, -0.89], [-2.518, 2.518, 0.0], [-2.518, 5.036, 0.0], [0.0, 0.0, 0.0], [0.0, 2.518, 0.0], [0.0, 5.036, 0.0], [0.0, 7.553, 0.0], [2.518, 2.518, 0.0], [2.518, 5.036, 0.0], [-2.518, 3.777, 0.89], [-2.518, 6.294, 0.89], [0.0, 1.259, 0.89], [0.0, 3.777, 0.89], [0.0, 6.294, 0.89], [0.0, 8.812, 0.89], [2.518, 3.777, 0.89], [2.518, 6.294, 0.89], [-1.259, 1.259, 1.78], [-1.259, 3.777, 1.78], [-3.777, 3.777, 1.78], [1.259, 1.259, 1.78], [1.259, 3.777, 1.78], [1.259, 6.294, 1.78], [-1.259, 6.294, 1.78], [3.777, 3.777, 1.78], [-1.259, 2.518, 2.67], [-1.259, 5.036, 2.67], [-3.777, 5.036, 2.67], [1.259, 2.518, 2.67], [1.259, 5.036, 2.67], [1.259, 7.553, 2.67], [-1.259, 7.553, 2.67], [3.777, 5.036, 2.67], [0.0, 0.0, 3.561], [0.0, 2.518, 3.561], [-2.518, 2.518, 3.561], [-2.518, 5.036, 3.561], [2.518, 2.518, 3.561], [2.518, 5.036, 3.561], [0.0, 5.036, 3.561], [0.0, 7.553, 3.561], [-0.003, 6.294, 4.444], [0.003, 1.259, 4.446], [0.002, 8.813, 4.447], [-0.002, 3.776, 4.446], [-2.518, 6.293, 4.455], [2.516, 3.776, 4.457], [2.515, 6.296, 4.455], [-2.52, 3.777, 4.458], [1.241, 3.786, 5.344], [1.246, 1.262, 5.345], [-1.246, 3.775, 5.344], [1.24, 6.297, 5.34], [-1.244, 6.292, 5.341], [-1.243, 8.816, 5.343], [1.244, 8.818, 5.349], [-1.245, 1.257, 5.339], [1.239, 5.044, 6.233], [-1.248, 2.511, 6.23], [1.243, 2.52, 6.229], [1.242, 7.556, 6.232], [-3.787, 5.045, 6.237], [-1.242, 5.033, 6.233], [3.793, 5.041, 6.234], [-1.243, 7.551, 6.223], [2.512, 5.04, 7.063], [2.523, 2.516, 7.059], [2.514, 7.548, 7.07], [-2.512, 5.039, 7.075], [-0.008, 2.509, 7.178], [-0.005, 7.557, 7.173], [-5.029, 5.042, 7.184], [-0.0, 5.028, 7.182], [2.518, 3.777, 7.895], [2.498, 6.292, 7.928], [-2.518, 3.774, 7.915], [-2.499, 6.302, 7.925], [-0.001, 3.753, 8.101], [0.003, 8.827, 8.099], [-0.002, 6.296, 8.101], [0.002, 1.26, 8.125], [1.352, 3.746, 8.886], [3.685, 3.806, 8.885], [-3.68, 3.763, 8.919], [1.318, 6.275, 8.929], [-1.355, 3.787, 8.917], [3.664, 6.303, 8.938], [-3.661, 6.282, 8.939], [-1.322, 6.309, 8.93], [1.614, 4.973, 9.7], [-1.613, 7.614, 9.699], [3.22, 5.041, 9.756], [-1.684, 2.542, 9.714], [-3.35, 5.009, 9.716], [1.816, 2.51, 9.755], [1.672, 7.527, 9.762], [-1.672, 5.055, 9.764], [2.518, 3.775, 11.603], [0.455, 7.852, 11.695], [-3.43, 5.844, 11.722], [-1.607, 1.708, 11.722], [-0.453, 4.734, 11.693], [0.41, 2.762, 12.247], [4.625, 4.791, 12.247], [-2.518, 3.775, 12.277], [1.459, 5.872, 12.291], [-1.462, 6.715, 12.292], [4.533, 4.783, 14.346], [-2.518, 3.776, 14.369], [0.501, 2.769, 14.347], [1.503, 5.788, 14.378], [-1.505, 6.8, 14.378], [-0.503, 4.776, 14.498], [-1.514, 1.759, 14.478], [-3.523, 5.794, 14.479], [2.517, 3.776, 14.442], [0.501, 7.811, 14.497], [-1.511, 6.795, 16.76], [-2.519, 3.776, 16.764], [1.509, 5.792, 16.76], [0.502, 2.77, 16.752], [4.532, 4.782, 16.752], [-1.51, 1.765, 16.819], [2.517, 3.776, 16.82], [-3.527, 5.787, 16.819], [0.503, 7.806, 16.822], [-0.504, 4.782, 16.822], [-3.526, 5.792, 19.166], [0.502, 7.805, 19.174], [-0.504, 4.782, 19.174], [-1.511, 1.76, 19.166], [2.517, 3.776, 19.162], [1.508, 5.787, 19.107], [0.503, 2.77, 19.104], [4.531, 4.782, 19.104], [-1.51, 6.8, 19.107], [-2.519, 3.776, 19.106]]}}], "run_times": ["structure search with the learned potential PET-MAD (236 atoms): 905 s on 16 vCPUs (Intel Xeon).", "r²SCAN relaxation in our DFT code (236 atoms): 413 s on 16 vCPUs (AMD EPYC).", "r²SCAN single point in our DFT code (236 atoms): 370 s on 16 vCPUs (AMD EPYC)."]}